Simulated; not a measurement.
{"formula": "ScIn", "space_group": "P4/mmm", "property": "magnetic ground state among collinear orders", "method": {"name": "r²SCAN", "program": "dft", "known_error": "On metals with no moment on V to Ni or in an f shell in our tests, it told rightly whether a magnet has a net moment or is an antiferromagnet in 4 of 7, gave moments to 7 of 18 that have no magnetic order, and made weak magnets' moments several times too large. Its competing phases and elements may have used one too. Put on one zero, their energies agreed within 0.13 meV per atom in nine of ten, but about one magnetic run in fifty ended in another state."}, "notes": ["The moments are spins alone, and a site's is that within a sphere whose radius is about 0.4 of its atom's shortest bond.", "r²SCAN can give a metal moments that are too large, or that the real one lacks, and can choose the wrong order."], "caution": "Some of these results are doubtful; see the notes after them.", "values": {"magnetic_order": "antiferromagnetic", "kind_of_order_is_decided_in_this_method": true, "net_moment_μB_per_formula_unit": 0.0, "site_moments_μB": {"Sc": [0.4, -0.4]}, "list_of_orders": [{"order": "the ground state's order (spins opposed in none of the Sc–Sc pairs at 3.19 Å and all at 4.37 Å)", "energy_meV_per_magnetic_atom": -5.9}, {"order": "spins opposed in none of the Sc–Sc pairs at 3.19 Å and half at 4.37 Å", "energy_meV_per_magnetic_atom": -0.1}, {"order": "parallel spins", "energy_meV_per_magnetic_atom": 0}, {"order": "spins opposed in 1/4 of the Sc–Sc pairs at 3.19 Å and half at 4.37 Å", "energy_meV_per_magnetic_atom": 16.3}]}, "structure": {"cell": {"a": 3.195, "c": 4.365}, "sites": [["Sc", "1a", 0, 0, 0], ["In", "1d", 0.5, 0.5, 0.5]], "relaxed_in": "r²SCAN", "starting_structure": "a calculated one from the Materials Project"}, "ground_state": {"method": "r²SCAN", "program": "dft", "energy_above_hull_meV_per_atom": 0}, "notes_on_the_results": {"notes": ["By their coarse meshes of k-points, the list's energies can be several meV off.", "Learned potentials relaxed some other structures of this formula and put them higher, and DFT didn't calculate them, so one may still be lower.", "Spins are parallel out to 3.19 Å, and opposed in all of the Sc–Sc pairs at 4.36 Å and in none at 4.52 Å. The spins form alternating (001) layers, 4.4 Å apart.", "This is the lowest state found from nine collinear starts. The list's distances and energies, per Sc, are from rougher runs with fewer k-points, on the structure relaxed from parallel spins. With the two compared states relaxed and with the full k-points, this state lies 4.3 meV per Sc below parallel spins. The list leaves out further states, from +17.9 up."]}}